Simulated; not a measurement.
{"formula": "Nb2N", "space_group": "P-31m", "property": "Bader charges", "method": {"name": "r²SCAN, with Bader's analysis of the density", "program": "our DFT code", "known_error": "In our tests on over 100 crystals, our DFT code's and VASP's mean charges of an element differed by 0.01 e in the median, and by about 0.3 e at most, in perchlorates, where our DFT code's match a calculation with all the electrons."}, "notes": ["A Bader charge is not an oxidation state: in a salt it's usually smaller, and in an alloy it also counts how the atoms share the space.", "Our own script averages the atoms' charges, and gives any maximum of the density on a bond between two like atoms of a non-metal or metalloid to those atoms.", "Electrons between the atoms, as in an electride, count as an atom's unless the density has a maximum there."], "structure": {"cell": {"a": 5.303, "c": 4.977}, "sites": [["Nb", "6k", 0.3337, 0, 0.2482], ["N", "1a", 0, 0, 0], ["N", "2d", "1/3", "2/3", 0.5]], "relaxed_in": "r²SCAN", "starting_structure": "a calculated one from the Materials Project"}, "values": {"mean_charges_e": {"Nb": 0.89, "N": -1.77}, "mean_basin_volumes_Å3": {"Nb": 15.3, "N": 9.8}}, "ground_state": {"method": "r²SCAN", "program": "our DFT code", "energy_above_hull_meV_per_atom": 0, "magnetic_order": "none"}, "run_times": {"this_property": ["Our DFT code, r²SCAN single point with Bader charges (9 atoms, 10×10×10 k-mesh): 27 s on 4 vCPUs (Intel Xeon)."]}}